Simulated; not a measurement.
{"formula": "Sc5PtZn4", "space_group": "P4/mmm", "property": "electric field gradients and quadrupole couplings", "method": {"name": "r²SCAN", "program": "dft", "known_error": "These runs use's own PAW data, which differ from the ground state's."}, "notes": ["The gradients are for atoms at rest. Vzz is the tensor's principal value of largest size. A coupling is the size of eQVzz/h, for the isotope's tabulated quadrupole moment Q (Stone, IAEA, INDC(NDS)-0833, 2021). A site's number counts its element's sites in the structure's order.", "Spin–orbit coupling is left out, which can move the gradients at and beside Pt. In our tests it moved some heavy elements' by next to nothing, and Bi's in Bi₂Se₃ by over half.", "We haven't compared a gradient at Pt with measurement, so the known error doesn't cover it."], "caution": "Some of these results are doubtful; see the notes after them.", "structure": {"cell": {"a": 3.33, "c": 16.498}, "sites": [["Sc", "1a", 0, 0, 0], ["Sc", "2g", 0, 0, 0.2022], ["Sc", "2g", 0, 0, 0.4041], ["Pt", "1d", 0.5, 0.5, 0.5], ["Zn", "2h", 0.5, 0.5, 0.1012], ["Zn", "2h", 0.5, 0.5, 0.301]], "relaxed_in": "r²SCAN", "starting_structure": "a calculated one from the Alexandria database"}, "values": {"sites": {"Sc1": {"Vzz_1e21_V_per_m2": -0.04, "asymmetry": 0.0, "isotope": "45Sc", "quadrupole_coupling_size_MHz": 0.226, "highest_NQR_line_MHz": 0.048}, "Sc2": {"Vzz_1e21_V_per_m2": -0.02}, "Sc3": {"Vzz_1e21_V_per_m2": 0.18, "asymmetry": 0.0, "isotope": "45Sc", "quadrupole_coupling_size_MHz": 0.935, "highest_NQR_line_MHz": 0.2}, "Pt": {"Vzz_1e21_V_per_m2": -9.55, "asymmetry": 0.0, "Vzz_axis": "along c"}, "Zn1": {"Vzz_1e21_V_per_m2": -0.01}, "Zn2": {"Vzz_1e21_V_per_m2": 1.09, "asymmetry": 0.0, "isotope": "67Zn", "quadrupole_coupling_size_MHz": 3.2, "highest_NQR_line_MHz": 0.961}}}, "ground_state": {"method": "r²SCAN", "program": "dft", "energy_above_hull_meV_per_atom": 12, "magnetic_order": "none"}, "notes_on_the_results": {"notes": ["By Löwdin's projections in the DFT code, Pt's d orbitals hold 9.04 electrons, and dxy + dx²−y² − (dxz + dyz)/2 − dz² is +0.02, with z along the axis of Vzz. These counts move charge from anions to cations, so they compare only between sites with like neighbours, and to about 0.03 electron. A positive imbalance makes Vzz more positive, but uneven p orbitals, which aren't counted, often outweigh it.", "The gradient at Pt is what is left of large parts that cancel.", "At Sc1, Sc2, Sc3, Zn1 and Zn2, a coarser mesh of k-points may change the gradient by up to a quarter, or by 0.04 × 10²¹ V/m² where it is small.", "At Sc2 the asymmetry comes out as 0.00, and 45Sc's coupling and highest NQR line as 0.097 and 0.021 MHz. Only Vzz is given as a value, and it shows only that the gradient is near zero, since in a metal so small a one may be mostly the k-mesh's noise.", "At Zn1 the asymmetry comes out as 0.00, and 67Zn's coupling and highest NQR line as 0.025 and 0.007 MHz. Only Vzz is given as a value, and it shows only that the gradient is near zero, since in a metal so small a one may be mostly the k-mesh's noise."]}, "run_times": {"this_property": ["r²SCAN single point with electric field gradients (10 atoms, 2,166 k-points): 77 s on 4 vCPUs (Intel Xeon).", "r²SCAN single point with electric field gradients on a coarser k-mesh as a check (10 atoms, 1,024 k-points): 33 s on 4 vCPUs (Intel Xeon).", "r²SCAN single point (10 atoms, 484 k-points): 26 s on 4 vCPUs (AMD EPYC).", "Together these used 9.1 vCPU-minutes."]}}